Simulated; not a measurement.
{"formula": "AgMnOS", "space_group": "P4/nmm", "property": "electric field gradients and quadrupole couplings", "method": {"name": "r²SCAN", "program": "dft", "known_error": "In our tests on 74 crystals, none a known magnet or with a U, 83 quadrupole couplings lay typically 10% from the measured ones, but small ones can be far off, and in four salts with nearly degenerate d orbitals Fe's Mössbauer splittings were mostly 1.6 to 3 times too large."}, "notes": ["The gradients are for atoms at rest. Vzz is the tensor's principal value of largest size. A coupling is the size of eQVzz/h, for the isotope's tabulated quadrupole moment Q (Stone, IAEA, INDC(NDS)-0833, 2021).", "The gradients are those of the magnetic state, whose order, uneven filling of the orbitals or slight distortion can give a site a gradient or an asymmetry that the structure's symmetry forbids. Where it makes a site's atoms differ, the largest is given. An NQR line leaves out the hyperfine field of that order, which would split it.", "The remaining notes are on the crystal's structure and ground state.", "Without a U, r²SCAN can turn an insulating sulfide or selenide with moments into a metal, as r²SCAN did GaV₄S₈ in our tests, though most such metals had no gap in HSE06 either.", "r²SCAN can give a metal moments that are too large, or that the real one lacks, and can choose the wrong order."], "caution": "Some of these results are doubtful; see the notes after them.", "structure": {"origin_choice": 2, "cell": {"a": 3.721, "c": 9.369}, "sites": [["Ag", "2c", 0.25, 0.25, 0.3543], ["Mn", "2c", 0.25, 0.25, 0.9216], ["O", "2a", 0.75, 0.25, 0], ["S", "2c", 0.25, 0.25, 0.6671]], "relaxed_in": "r²SCAN", "starting_structure": "a calculated one from the Open Quantum Materials Database"}, "values": {"sites": {"Ag": {"Vzz_1e21_V_per_m2": 5.81, "asymmetry": 0.0}, "Mn": {"Vzz_1e21_V_per_m2": -2.98, "asymmetry": 0.0, "Vzz_axis": "along c", "isotope": "55Mn", "quadrupole_coupling_size_MHz": 23.8, "highest_NQR_line_MHz": 7.14}, "O": {"Vzz_1e21_V_per_m2": -2.13, "asymmetry": 0.0, "isotope": "17O", "quadrupole_coupling_size_MHz": 1.32, "highest_NQR_line_MHz": 0.396}, "S": {"Vzz_1e21_V_per_m2": -6.5, "asymmetry": 0.0, "isotope": "33S", "quadrupole_coupling_size_MHz": 10.9, "highest_NQR_line_MHz": 5.45}}}, "ground_state": {"method": "r²SCAN", "program": "dft", "energy_above_hull_meV_per_atom": 88, "magnetic_order": "antiferromagnetic"}, "notes_on_the_results": {"notes": ["By Löwdin's projections, Mn's d orbitals hold 5.19 electrons, and dxy + dx²−y² − (dxz + dyz)/2 − dz² is −0.25, with z along the axis of Vzz. These counts move charge from anions to cations, so they compare only between sites with like neighbours, and to about 0.03 electron. A positive imbalance makes Vzz more positive, but uneven p orbitals, which aren't counted, often outweigh it.", "At Ag, O and S, a coarser mesh of k-points may change the gradient by up to a quarter, or by 0.04 × 10²¹ V/m² where it is small."]}, "run_times": {"this_property": ["r²SCAN single point with electric field gradients, 2 runs (16 atoms, spin-polarised): 17 s (507 k-points) and 37 s (864 k-points) on 16 vCPUs (AMD EPYC).", "r²SCAN single point (16 atoms, 392 k-points, spin-polarised): 34 s on 16 vCPUs (AMD EPYC).", "Together these used 23 vCPU-minutes."]}}